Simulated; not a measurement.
{"formula": "MgAl2O4", "space_group": "Fd-3m", "property": "a dopant's or impurity's charge states, levels and formation energy", "of": {"defect": "Au on Mg's site"}, "series": ["Guests on Mg's site in MgAl2O4 (Fd-3m)", "Au on Mg's site in different crystals"], "results": {"r²SCAN": {"method": {"name": "r²SCAN supercell at one k-point, searched from several starting structures in PBEsol, corrected for its size, and set against HSE06's band edges, with the energies of the states that are stable or nearly so from a larger supercell of 182 atoms", "program": "VASP 6.6.1 for the supercells and the alignment of the band edges, and our DFT code for the host's permittivities, gap in HSE06 and competing phases, with our own scripts for the search, the relaxations and the size correction", "known_error": "As it's run here, against 33 measured levels of 4d and 5d metals on a site (21 in Si or Ge), this method was 0.18 eV off on average, or 14% of the gap (35% at worst), and mostly too high, where guessing mid-gap is 26% off. Any that it didn't find in the gap (5) count as at its edge. That passed our mark. As it's run here, 23 levels of single acceptors were 0.20 eV from measured ones on average, or 48% of their mean depth, and mostly too deep. It gave no value for 1 more, which may be the harder ones. The tests of the method as it's run here weren't blind: the calculation, and our rules for which values count, were refined after results on those cases had been seen, though nothing was fitted to them. With earlier builds and no larger supercell, a blind test missed our pass mark on 15 acceptors, whose depths were 0.20 eV from measured ones on average (75% of the mean depth), and mostly too large. Formation energies were checked only for 8 interstitial 3d metals in Si, and were 0.43 eV (16%) from measured ones on average, and mostly too low.", "formation_energies": "They are VASP's, all lowered by 0.08 eV, which is our DFT code's difference from it on single points at a charge of −1, each with its own elements. That is because VASP's PAW files here are lighter."}, "values": {"host_band_gap_in_HSE06_eV": 7.18, "stable_charges": [2, 1, 0, -1], "transition_levels": [{"charges": "+2/+1", "above_valence_band_eV": 1.14, "below_conduction_band_eV": 6.04}, {"charges": "+1/0", "above_valence_band_eV": 2.07, "below_conduction_band_eV": 5.11}, {"charges": "0/-1", "above_valence_band_eV": 3.45, "below_conduction_band_eV": 3.73}], "formation_energy_with_fermi_level_at_valence_band_top_eV": {"+3": 0.4, "+2": 0.35, "+1": 1.49, "0": 3.56, "-1": 7.01, "-2": 14.8}, "formation_energy_with_fermi_level_in_mid_gap_eV": 3.42, "growth_for_these_energies": {"favours_the_defect": "most", "chemical_potentials_from_elements_at_0_K_eV": {"Au": 0.0, "Mg": -5.14}, "in_equilibrium_with": ["elemental Au", "O₂ gas at 1000 K and 1 bar", "solid Al₂O₃ from the Materials Project"]}, "unpaired_electrons": {"+2": 1, "+1": null, "0": 1, "-1": 0}, "capture_of_a_carrier": {"charge_before": 0, "captures": "electron", "zero_phonon_line_eV": 3.73, "relaxation_energy_eV": 1.0, "mean_phonon_energy_meV": 82, "huang_rhys_factor": null, "classical_barrier_to_nonradiative_capture_eV": 1.85, "emission_peak_if_radiative_eV": 2.73, "emission_width_at_300_K_eV": 0.71}}, "bader_charges": {"method": "Bader's partition of r²SCAN's density in our DFT code, on VASP's structures and spins, in units of e. They are usually much smaller than formal charges.", "by_the_cell's_charge": {"+2": {"guest": 1.34, "atom_that_it_replaces": 1.75, "nearest_neighbours": [{"element": "O", "count": 5, "mean_charge": -1.37, "in_the_perfect_crystal": -1.73}]}, "+1": {"guest": 1.11, "atom_that_it_replaces": 1.75, "nearest_neighbours": [{"element": "O", "count": 4, "mean_charge": -1.43, "in_the_perfect_crystal": -1.73}]}, "0": {"guest": 0.84, "atom_that_it_replaces": 1.75, "nearest_neighbours": [{"element": "O", "count": 4, "mean_charge": -1.54, "in_the_perfect_crystal": -1.73}]}, "−1": {"guest": 0.41, "atom_that_it_replaces": 1.75, "nearest_neighbours": [{"element": "O", "count": 4, "mean_charge": -1.62, "in_the_perfect_crystal": -1.73}]}}}, "second_code": {"method": "Our DFT code repeated the stable states in r²SCAN as single points on VASP's structures and spins, with its own PAW files and its own energies of the elements. It then searched each for a lower electronic state, with the spin free and the atoms held. The structures, the band edges, any change in a larger supercell and any hydrogen-like estimate are taken from the first calculation, so those aren't checked.", "levels_above_valence_band": {"(+2/+1)": {"VASP_eV": 1.14, "dft_eV": 1.19, "difference_as_percent_of_the_gap": 0.7}, "(+1/0)": {"VASP_eV": 2.07, "dft_eV": 2.1, "difference_as_percent_of_the_gap": 0.4}, "(0/−1)": {"VASP_eV": 3.45, "dft_eV": 3.46, "difference_as_percent_of_the_gap": 0.1}}, "formation_energy_from_the_elements_in_mid_gap": {"VASP_eV": 8.65, "dft_eV": 8.57, "difference_as_percent": -1.0}, "search_by_charge": {"+2": "It found no state more than 0.05 eV lower.", "+1": "It found no state more than 0.05 eV lower.", "0": "It found no state more than 0.05 eV lower.", "−1": "It found no state more than 0.05 eV lower."}}, "g0w0": {"method": "Our DFT code ran G₀W₀ from r²SCAN, without spin–orbit coupling, on the host's own cell, with a k-mesh of 3×3×3, and on the defect's closed shells, with the supercell's 84 sites and one k-point. A closed shell's quasiparticle gives the level with the atoms held, and our own code corrects that for the cell's size, taking its charge as a point. VASP's energy of the relaxation that follows is added where an electron leaves, and subtracted where one arrives. A level that takes several electrons at once is the mean of its steps. These levels weren't converged in the cell's size or checked against measurements, and a d or f level can depend strongly on the functional from which G₀W₀ starts.", "host's_gap_eV": 8.76, "levels": {"(+2/+1)": {"r²SCAN's_level_as_percent_of_HSE06's_gap": 16, "doubt": "Our DFT code warned of this quasiparticle, or it mixes several of r²SCAN's orbitals.", "G₀W₀'s_level_above_its_valence_band_eV": 1.72, "as_percent_of_its_gap": 20, "steps": [{"from_charge": 1, "to_charge": 2, "G₀W₀'s_level_with_the_atoms_held_eV": 0.9, "r²SCAN's_relaxation_energy_eV": 0.95, "change_in_a_larger_supercell_eV": -0.13}]}, "(+1/0)": {"r²SCAN's_level_as_percent_of_HSE06's_gap": 29, "G₀W₀'s_level_above_its_valence_band_eV": 2.46, "as_percent_of_its_gap": 28, "steps": [{"from_charge": 1, "to_charge": 0, "G₀W₀'s_level_with_the_atoms_held_eV": 3.41, "r²SCAN's_relaxation_energy_eV": 0.88, "change_in_a_larger_supercell_eV": -0.06}]}, "(0/−1)": {"r²SCAN's_level_as_percent_of_HSE06's_gap": 48, "G₀W₀'s_level_above_its_valence_band_eV": 4.08, "as_percent_of_its_gap": 47, "steps": [{"from_charge": -1, "to_charge": 0, "G₀W₀'s_level_with_the_atoms_held_eV": 3.14, "r²SCAN's_relaxation_energy_eV": 0.98, "change_in_a_larger_supercell_eV": -0.04}]}}}}, "HSE06": {"method": {"name": "HSE06 supercell at one k-point, with the atoms relaxed from where r²SCAN left them after a search in PBEsol, and also from where the other hybrid did, and corrected for its size, with r²SCAN's changes of energy in a larger supercell of 182 atoms", "program": "Our DFT code, after the semilocal runs in VASP 6.6.1, with our own scripts for the search, the relaxations and the size correction", "known_error": "As it's run here, against 33 measured levels of 4d and 5d metals on a site (21 in Si or Ge), this method was 0.12 eV off on average, or 10% of the gap (32% at worst), and mostly too high, where guessing mid-gap is 26% off. Any that it didn't find in the gap (6) count as at its edge. That passed our mark. As it's run here, 22 levels of single acceptors were 0.12 eV from measured ones on average, or 29% of their mean depth. It gave no value for 2 more, which may be the harder ones. The tests of the method as it's run here weren't blind: the calculation, and our rules for which values count, were refined after results on those cases had been seen, though nothing was fitted to them."}, "values": {"host_band_gap_eV": 7.18, "stable_charges": [2, 1, 0, -1], "transition_levels": [{"charges": "+2/+1", "above_valence_band_eV": 1.05, "below_conduction_band_eV": 6.13}, {"charges": "+1/0", "above_valence_band_eV": 1.78, "below_conduction_band_eV": 5.4}, {"charges": "0/-1", "above_valence_band_eV": 3.23, "below_conduction_band_eV": 3.95}], "capture_of_a_carrier": {"charge_before": 0, "captures": "electron", "zero_phonon_line_eV": 3.95, "relaxation_energy_eV": 1.1, "mean_phonon_energy_meV": 82, "huang_rhys_factor": null, "classical_barrier_to_nonradiative_capture_eV": 1.86, "emission_peak_if_radiative_eV": 2.85, "emission_width_at_300_K_eV": 0.74}}}, "DD-RSH-CAM": {"method": {"name": "DD-RSH-CAM supercell at one k-point, with the atoms relaxed from where r²SCAN left them after a search in PBEsol, and also from where the other hybrid did, and corrected for its size, with r²SCAN's changes of energy in a larger supercell of 182 atoms", "program": "Our DFT code, after the semilocal runs in VASP 6.6.1, with our own scripts for the search, the relaxations and the size correction", "known_error": "As it's run here, against 31 measured levels of 4d and 5d metals on a site (21 in Si or Ge), this method was 0.17 eV off on average, or 13% of the gap (32% at worst), and mostly too high, where guessing mid-gap is 25% off. Any that it didn't find in the gap (6) count as at its edge. That passed our mark. It gave no value for 2 more. As it's run here, 20 levels of single acceptors were 0.53 eV from measured ones on average, or 122% of their mean depth, and mostly too deep. We count that as a miss. It gave no value for 4 more, which may be the harder ones. The tests of the method as it's run here weren't blind: the calculation, and our rules for which values count, were refined after results on those cases had been seen, though nothing was fitted to them."}, "values": {"host_band_gap_eV": 9.23, "stable_charges": [3, 2, 1, 0, -1], "further_charges_may_be_stable": true, "transition_levels": [{"charges": "+3/+2", "above_valence_band_eV": 0.52, "below_conduction_band_eV": 8.72}, {"charges": "+2/+1", "above_valence_band_eV": 2.41, "below_conduction_band_eV": 6.82}, {"charges": "+1/0", "above_valence_band_eV": 2.94, "below_conduction_band_eV": 6.29}, {"charges": "0/-1", "above_valence_band_eV": 4.43, "below_conduction_band_eV": 4.8}], "capture_of_a_carrier": {"charge_before": 0, "captures": "electron", "zero_phonon_line_eV": 4.8, "relaxation_energy_eV": 1.24, "mean_phonon_energy_meV": 83, "huang_rhys_factor": null, "classical_barrier_to_nonradiative_capture_eV": 2.56, "emission_peak_if_radiative_eV": 3.56, "emission_width_at_300_K_eV": 0.79}}}}, "agreement": "The functionals r²SCAN, HSE06 and DD-RSH-CAM agree that this defect can turn positive (a donor level) or negative (an acceptor level), but not on its charges: in r²SCAN and HSE06 it is stable at a charge of +2, +1, 0 and −1; in DD-RSH-CAM at +3, +2, +1, 0 and −1. A level counts here however deep it is, and needn't dope the crystal. Further charges may be stable in DD-RSH-CAM. Of the levels that can be compared, (+2/+1) differs most: r²SCAN, HSE06 and DD-RSH-CAM put it 16%, 15% and 26% of the way up their gaps, and differ by 11% of the gap. These results aren't independent: the hybrids start from r²SCAN's structures and spins, or from each other's, and try no other charge, and r²SCAN takes HSE06's band edges. At a charge of +1 the two hybrids ended in different structures. Each tried the other's only where its notes say so, and no value of r²SCAN's comes from either. At a charge of +1 their spins differ, with a net moment of 0 μB in r²SCAN, 0 μB in HSE06 and 2 μB in DD-RSH-CAM.", "formation_energy_from_the_elements_in_mid_gap": {"about": "The guest comes from its element at 0 K, and any atom that it replaces returns to its own, so no compound limits their chemical potentials. The Fermi level is in the middle of HSE06's gap, and each method has its own lowest charge there. The elements have r²SCAN's structures and magnetic orders in each method, but for weak moments and moves worth under 0.05 eV, and any change that r²SCAN found in a larger supercell is added in each. Unless it's noted otherwise, the r²SCAN and rev-vdW-DF2 values are VASP's, shifted by our DFT code's difference from it on single points in r²SCAN. The HSE06 value comes from the same code and supercells as its levels, with no dispersion forces. The rev-vdW-DF2 value comes from single points in VASP on r²SCAN's structures and spins, at each charge within 0.5 eV of the lowest in r²SCAN. HSE06's and rev-vdW-DF2's formation energies haven't been checked against measurements.", "r²SCAN": {"program": "VASP, shifted towards our DFT code", "charge": -1, "energy_eV": 8.57}, "HSE06": {"program": "our DFT code", "charge": -1, "energy_eV": 8.32, "by_charge_with_fermi_level_at_valence_band_top_eV": {"+2": 5.85, "+1": 6.9, "0": 8.68, "−1": 11.92}}, "rev-vdW-DF2": {"program": "VASP, shifted towards our DFT code", "charge": -1, "energy_eV": 8.42}, "agreement": {"on_the_sign": "they agree", "spread_eV": 0.25, "spread_as_percent_of_the_mean_size": 3}}, "explaining_quantities": {"about": "These are for the first supercell, and the charges that came out stable, except those whose energy is only an estimate. Each functional relaxes from the last one's structure, and stops once it's predicted to gain under 8 meV more (16 in r²SCAN, after its first step), so distances may be a few hundredths of an Å off its own minimum, or still the last one's. One k-point can split bonds that should be equal, by as much as 6% for a soft centre in a narrow gap, and so a splitting of that size doesn't show a real distortion. A guest's move off its site may be false too. Orbitals are Kohn–Sham ones at the supercell's one k-point, which misses the band edges, and count from that functional's own valence-band top with no correction for the cell's charge, so they aren't transition levels. The nearest atoms needn't all be bonded.", "host_band_edges_on_r²SCAN's_structure_with_the_mean_potentials_aligned": {"r²SCAN": {"valence_band_top_eV": 0.0, "conduction_band_bottom_eV": 6.2}, "HSE06": {"valence_band_top_eV": -0.86, "conduction_band_bottom_eV": 6.32}}, "host_static_permittivity_in_r²SCAN_principal_values": [8.0, 8.0, 8.0], "r²SCAN": {"moments_and_shares": "within VASP's atomic spheres", "nearest_atoms_of_the_replaced_atom_Å": {"O": [1.94, 1.94, 1.94, 1.94]}, "by_charge": {"+2": {"nearest_atoms_Å": {"O": [1.92, 1.93, 2.08, 2.16, 2.3]}, "guest_off_its_site_Å": 0.52, "largest_move_of_a_host_atom_Å": 0.78, "the_cell's_moment_μB": 1, "moment_on_the_guest_μB": 0.26, "highest_filled_orbital": {"eV": 0.23, "percent_on_the_guest": 21}, "lowest_empty_orbital": {"eV": 1.05, "percent_on_the_guest": 33}}, "+1": {"is_settled": false, "nearest_atoms_Å": {"O": [1.93, 1.93, 2.23, 2.23]}, "guest_off_its_site_Å": 0.45, "largest_move_of_a_host_atom_Å": 0.28, "the_cell's_moment_μB": 0, "highest_filled_orbital": {"eV": 0.74, "percent_on_the_guest": 38}, "lowest_empty_orbital": {"eV": 1.53, "percent_on_the_guest": 47}}, "0": {"nearest_atoms_Å": {"O": [1.99, 1.99, 2.24, 2.24]}, "guest_off_its_site_Å": 0.35, "largest_move_of_a_host_atom_Å": 0.26, "the_cell's_moment_μB": 1, "moment_on_the_guest_μB": 0.5, "highest_filled_orbital": {"eV": 1.58, "percent_on_the_guest": 52}, "lowest_empty_orbital": {"eV": 2.33, "percent_on_the_guest": 58}}, "-1": {"nearest_atoms_Å": {"O": [2.15, 2.15, 2.16, 2.17]}, "guest_off_its_site_Å": 0.02, "largest_move_of_a_host_atom_Å": 0.22, "the_cell's_moment_μB": 0, "highest_filled_orbital": {"eV": 2.65, "percent_on_the_guest": 72}, "lowest_empty_orbital": {"eV": 6.43, "percent_on_the_guest": 31}}}}, "HSE06": {"moments_and_shares": "Hirshfeld's and Voronoi's, in our DFT code", "nearest_atoms_of_the_replaced_atom_Å": {"O": [1.94, 1.94, 1.94, 1.94]}, "by_charge": {"+2": {"nearest_atoms_Å": {"O": [1.9, 1.92, 2.05, 2.09, 2.31]}, "guest_off_its_site_Å": 0.55, "largest_move_of_a_host_atom_Å": 0.83, "the_cell's_moment_μB": 1, "moment_on_the_guest_μB": 0.24, "highest_filled_orbital": {"eV": 0.22, "percent_on_the_guest": 16}, "lowest_empty_orbital": {"eV": 2.2, "percent_on_the_guest": 25}}, "+1": {"nearest_atoms_Å": {"O": [1.91, 1.91, 2.2, 2.21]}, "guest_off_its_site_Å": 0.46, "largest_move_of_a_host_atom_Å": 0.29, "the_cell's_moment_μB": 0, "highest_filled_orbital": {"eV": 0.75, "percent_on_the_guest": 28}, "lowest_empty_orbital": {"eV": 2.68, "percent_on_the_guest": 44}}, "0": {"nearest_atoms_Å": {"O": [1.98, 1.98, 2.22, 2.22]}, "guest_off_its_site_Å": 0.32, "largest_move_of_a_host_atom_Å": 0.24, "the_cell's_moment_μB": 1, "moment_on_the_guest_μB": 0.56, "highest_filled_orbital": {"eV": 1.53, "percent_on_the_guest": 42}, "lowest_empty_orbital": {"eV": 3.57, "percent_on_the_guest": 55}}, "-1": {"nearest_atoms_Å": {"O": [2.14, 2.14, 2.15, 2.15]}, "guest_off_its_site_Å": 0.02, "largest_move_of_a_host_atom_Å": 0.21, "the_cell's_moment_μB": 0, "highest_filled_orbital": {"eV": 2.69, "percent_on_the_guest": 62}, "lowest_empty_orbital": {"eV": 7.63, "percent_on_the_guest": 18}}}}, "DD-RSH-CAM": {"moments_and_shares": "Hirshfeld's and Voronoi's, in our DFT code", "nearest_atoms_of_the_replaced_atom_Å": {"O": [1.95, 1.95, 1.95, 1.95]}, "by_charge": {"+3": {"nearest_atoms_Å": {"O": [1.9, 1.9, 2.04, 2.04, 2.05, 2.06]}, "guest_off_its_site_Å": 0.63, "largest_move_of_a_host_atom_Å": 0.81, "the_cell's_moment_μB": 0, "highest_filled_orbital": {"eV": -0.01, "percent_on_the_guest": 4}, "lowest_empty_orbital": {"eV": 5.01, "percent_on_the_guest": 36}}, "+2": {"nearest_atoms_Å": {"O": [1.89, 1.91, 2.05, 2.05]}, "guest_off_its_site_Å": 0.61, "largest_move_of_a_host_atom_Å": 0.85, "the_cell's_moment_μB": 1, "moment_on_the_guest_μB": 0.08, "highest_filled_orbital": {"eV": 0.19, "percent_on_the_guest": 15}, "lowest_empty_orbital": {"eV": 5.08, "percent_on_the_guest": 11}}, "+1": {"nearest_atoms_Å": {"O": [2.01, 2.02, 2.06, 2.06]}, "guest_off_its_site_Å": 0.16, "largest_move_of_a_host_atom_Å": 0.19, "the_cell's_moment_μB": 2, "moment_on_the_guest_μB": 0.94, "highest_filled_orbital": {"eV": 0.83, "percent_on_the_guest": 31}, "lowest_empty_orbital": {"eV": 4.98, "percent_on_the_guest": 45}}, "0": {"nearest_atoms_Å": {"O": [1.99, 1.99, 2.21, 2.21]}, "guest_off_its_site_Å": 0.29, "largest_move_of_a_host_atom_Å": 0.23, "the_cell's_moment_μB": 1, "moment_on_the_guest_μB": 0.63, "highest_filled_orbital": {"eV": 1.57, "percent_on_the_guest": 37}, "lowest_empty_orbital": {"eV": 5.95, "percent_on_the_guest": 60}}, "-1": {"nearest_atoms_Å": {"O": [2.15, 2.15, 2.16, 2.16]}, "guest_off_its_site_Å": 0.01, "largest_move_of_a_host_atom_Å": 0.21, "the_cell's_moment_μB": 0, "highest_filled_orbital": {"eV": 2.7, "percent_on_the_guest": 60}, "lowest_empty_orbital": {"eV": 9.8, "percent_on_the_guest": 16}}}}}, "structure": {"host": {"relaxed_in": "r²SCAN", "relaxed_by": "our DFT code", "origin_choice": 2, "cell": {"a": 8.085}, "sites": [["Mg", "8a", 0.125, 0.125, 0.125], ["Al", "16d", 0.5, 0.5, 0.5], ["O", "32e", 0.2636, 0.2636, 0.2636]], "starting_structure": "a measured one from the Crystallography Open Database"}, "defect_in_r²SCAN": {"supercell_vectors_Å": [[-8.085, -4.042, 4.042], [-4.042, 4.042, 8.085], [-4.042, 8.085, -4.042]], "the_16_nearest_atoms_from_the_guest_by_charge_Å": {"+2": [["O", -0.44, 1.32, -1.33], ["O", -0.45, -1.32, 1.34], ["O", 1.5, -1.02, -1.02], ["O", -1.88, 0.74, 0.75], ["O", 1.59, 1.18, 1.17], ["O", -2.56, -0.9, -0.89], ["Al", -2.48, 1.05, -1.08], ["Al", -2.49, -1.07, 1.07], ["Mg", -1.46, -2.01, -2.04], ["Mg", -1.37, 2.1, 2.08], ["O", -0.42, -3.14, -0.83], ["O", -0.38, -0.84, -3.16], ["O", -0.37, 3.22, 0.87], ["Al", -0.45, 1.08, -3.16], ["Al", -0.48, -3.15, 1.11], ["Al", -0.47, 3.18, -1.05]], "+1, not settled": [["O", -1.3, 0.55, -1.3], ["O", 1.3, 0.57, 1.3], ["O", 1.15, -1.52, -1.15], ["O", -1.15, -1.53, 1.16], ["O", -0.88, 2.61, 0.87], ["O", 0.87, 2.61, -0.88], ["Al", 1.05, 2.64, 1.05], ["Al", -1.05, 2.64, -1.05], ["Mg", 2.02, 1.54, -2.03], ["Mg", -2.03, 1.54, 2.02], ["O", 0.87, 0.44, -3.16], ["O", -3.16, 0.44, 0.87], ["O", 3.16, 0.47, -0.87], ["O", -0.87, 0.47, 3.16], ["Al", -1.06, 0.54, -3.15], ["Al", -3.15, 0.54, -1.06]], "0": [["O", -1.3, 0.75, -1.3], ["O", 1.3, 0.77, 1.3], ["O", 1.18, -1.49, -1.18], ["O", -1.18, -1.49, 1.18], ["O", 0.88, 2.77, -0.89], ["O", -0.89, 2.77, 0.88], ["Al", -1.05, 2.71, -1.05], ["Al", 1.04, 2.72, 1.04], ["Mg", -2.01, 1.64, 2.0], ["Mg", 2.0, 1.64, -2.01], ["O", 3.16, 0.56, -0.87], ["O", -0.87, 0.56, 3.16], ["O", -3.17, 0.55, 0.88], ["O", 0.88, 0.55, -3.17], ["Al", -1.05, 0.66, -3.12], ["Al", -3.12, 0.66, -1.05]], "-1": [["O", 1.25, 1.23, 1.24], ["O", -1.25, 1.23, -1.25], ["O", -1.25, -1.26, 1.24], ["O", 1.24, -1.26, -1.25], ["Al", 1.03, 1.0, 3.05], ["O", -0.88, 0.86, 3.15], ["Al", 3.06, 1.0, 1.03], ["Al", -1.03, 3.05, -1.04], ["Al", -3.06, 1.0, -1.03], ["Al", 1.04, 3.05, 1.03], ["Al", -1.02, -1.05, 3.05], ["O", 3.15, 0.86, -0.89], ["Al", -1.02, 1.01, -3.07], ["Al", 3.06, -1.05, -1.03], ["O", -0.89, 3.15, 0.89], ["Mg", -1.97, 1.95, 1.97]]}}}, "notes": {"on all the methods": ["Charges from +3 to −3 were calculated, in a supercell of 84 atoms whose images lie 9.9 Å apart. There, at one mean-value k-point, away from Γ, VASP relaxed 78 defect structures with PBEsol, and then, with r²SCAN, the best at each charge that the defect held. A relaxation stops, often at its first step in the second functional, once it is predicted to gain under 4 meV more in the first or 8 meV in the second (16 after its first step), and that gain is counted. One that runs out of steps may have up to 50 meV left. The size correction (after Kumagai and Oba) uses a static permittivity of 8.0. Of the structures in PBEsol, 36 began from random distortions, at charges of +3, +2, +1, 0 and −1, and one of these came to no usable end. Where PBEsol left other forms near the best there, the lowest few were relaxed in r²SCAN too. Last, 13 in PBEsol began from the best structure of a nearby charge. That stage found no clearly lower state that is counted.", "Only the nearest neighbours are listed, so longer bonds may be left out.", "Every value leaves out spin–orbit coupling, which in r²SCAN hardly changes the host's gap. It is strong in the 5d shell of Au, so any level or spin that involves that shell is less sure.", "The host was relaxed with its symmetry kept. On a coarser k-mesh that both codes took, VASP's gap with the supercell's PAW files differs from our DFT code's in HSE06 by −0.018 eV (−0.3%), and in DD-RSH-CAM by −0.079 eV (−0.9%). The conduction-band bottom is set by our DFT code's gap, so depths below it from VASP's cells would change by as much against VASP's own.", "DD-RSH-CAM's share of exact exchange comes from the electronic permittivity in r²SCAN, and wasn't made self-consistent. Fitted to the screening in the random-phase approximation on r²SCAN's bands, its inverse range is 1.50 Å⁻¹.", "The search can still miss a lower structure. In 91 settled defects of a random sample, twelve further random starting structures at each charge that they held lowered the least energy at some Fermi level by over 0.1 eV in 11, in r²SCAN's first supercell. The median of those falls was 0.4 eV (17% of the gap), and the largest 1.9 eV. Counting unstable charges too, 27 of 424 states fell by over 0.1 eV. This record's values include no such further random structures.", "To scale any error here, 0.1 eV is 1.4% of this crystal's gap in HSE06. The tests and other runs of ours that the methods' notes cite mostly used earlier builds of the programs."], "on r²SCAN": ["Aligned by the mean electrostatic potential, HSE06's valence-band top lies 0.86 eV below r²SCAN's, and its conduction-band bottom 0.11 eV above r²SCAN's, whose gap is 6.20 eV with the supercell's settings. Unless it is said below, a deep level stays put while those edges move, so its depth changes by that edge's shift.", "With r²SCAN, VASP also relaxed the states that are stable or nearly so in a larger supercell, of 182 atoms whose images lie 12.8 Å apart, and corrected them likewise. That changed their energies by +0.25 eV at +3, +0.17 eV at +2, +0.04 eV at +1, −0.02 eV at 0 and −0.07 eV at −1. The results include those changes, while the structures and the relaxation that follows a capture are the first cell's. Any other charge takes the change of the nearest one that was repeated. Counting from the valence-band top, the first cell alone gave (+3/+2) at 0.04 eV; (+2/+1) at 1.27 eV; (+1/0) at 2.13 eV; (0/−1) at 3.50 eV. A still larger cell might move (+2/+1) by up to as much again, either way.", "At a charge of +1, it has 4 O at 1.93 to 2.23 Å, where Mg had 4 O at 1.94 Å, and lies 0.5 Å off the site. At a charge of 0, with one unpaired electron and 54% of the atoms' spin on one Au, it has 4 O at 1.99 to 2.24 Å, where Mg had 4 O at 1.94 Å, and lies 0.3 Å off the site. At a charge of +2, with one unpaired electron and 72% of the atoms' spin on one O and one Au, it has 5 O at 1.92 to 2.30 Å, where Mg had 4 O at 1.94 Å, and lies 0.5 Å off the site, and one O atom has moved 0.8 Å towards the defect's site. At a charge of −1, it has 4 O at 2.16 Å, where Mg had 4 O at 1.94 Å.", "At a charge of +3 it or the atoms near it can rearrange, but the best such structure that was found misses being stable by 0.04 eV where it comes nearest: it has 6 O at 1.93 to 2.18 Å, where Mg had 4 O at 1.94 Å, and lies 0.6 Å off the site, and 2 O atoms have moved 0.7 Å towards the defect's site.", "At a charge of 0 the defect can capture an electron from the conduction-band bottom, which frees 3.73 eV. The atoms then move, by 4.7 amu^½ Å in mass-weighted distance, and give 1.00 eV to phonons, so the emission peaks at 2.73 eV. Of that relaxation, 0.45 eV is the correction for the cell's size, mostly for the ions' polarisation beyond it. The motion and its forces are only those within the cell. By the forces that set off that motion, the phonons' mean energy is 82 meV. That makes the band 0.68 eV wide at half its height in the cold, and 0.71 eV at 300 K. The two states' parabolas cross 1.9 eV up, which is the classical barrier to capture without light. Any error in HSE06's gap passes into these energies. Stiff modes rule the phonons' mean energy, and far softer ones the atoms' motion, so that Huang–Rhys factor can't be trusted. This isn't the light of a transition within Au's own d or f shells, which wasn't calculated. In our tests of an earlier version of this method in GaN, emission peaks were 0.15 to 0.9 eV too low, or 4 to 26% of its gap.", "Where Au has a partly filled d or f shell, its levels are less sure, since r²SCAN misplaces such a shell. The spin isn't settled, since in the first supercell, with two unpaired electrons the charge of +1 lies only about 0.03 eV higher than with none.", "With the Fermi level at the valence-band top, the formation energy is 23.21 eV at a charge of −3. By these runs that charge is never stable, and in a larger cell the defect may not keep it.", "O₂ is taken as no richer than at 1000 K and 1 bar, and all else is at 0 K. With the Fermi level less than 0.17 eV below the conduction-band bottom its energy is below zero, so it would form until it had pushed the Fermi level back.", "The size correction reaches 2.3 eV in the first supercell, so the energy at a charge of +3 is less sure. HSE06 often makes so wide a gap too narrow, by a few tenths of an eV or, in the widest, by over 2 eV, so levels may lie further from one edge or both than is given, and one just inside the true gap may be missed. The edges' error also passes into the formation energies of charged states, and of those with a shallow or localised carrier.", "The chemical potentials rest on energies at 0 K in r²SCAN, by our DFT code, of the elements, the host and any competing phases, each relaxed within its symmetry and searched for lower magnetic states in small cells. Those phases were picked from lists of known and predicted crystals by earlier calculations and learned potentials' estimates, so one may have been missed. Unmeasured cells that seem to be only the host with a little of the guest weren't counted."], "on HSE06": ["Our DFT code then relaxed the perfect cell and nine of the defect's structures in HSE06, on the same lattice. The perfect cell's atoms hardly moved. The valence-band top and the gap of 7.18 eV are HSE06's by our DFT code for the crystal's own cell, whose atoms were relaxed likewise, but on a k-mesh and with its symmetry kept. That hardly changed the gap.", "At each structure's end our DFT code searched for a lower electronic state, with the net spin free. The atoms were held in that search, so it can miss a state that is lower only once they have moved. For the states that count it found none more than 0.03 eV lower.", "At a charge of +1 the defect was also relaxed from the structure and spin that it has in DD-RSH-CAM, which gave no clearly lower state that it holds tightly.", "With r²SCAN, VASP also relaxed the states that are stable or nearly so in a larger supercell, of 182 atoms whose images lie 12.8 Å apart, and corrected them likewise. That changed their energies by +0.25 eV at +3, +0.17 eV at +2, +0.04 eV at +1, −0.02 eV at 0 and −0.07 eV at −1. HSE06 wasn't run in that cell, and its energies at those charges are given the same changes. A still larger cell might move a level by up to as much again, either way. Any other charge takes the change of the nearest one that was repeated.", "As the Fermi level rises through the gap, the defect's charge goes from +2 to +1, then 0, then −1. (+2/+1) lies 1.05 eV above the valence-band top and 6.13 eV below the conduction-band bottom. (+1/0) lies 1.78 eV above the valence-band top and 5.40 eV below the conduction-band bottom. (0/−1) lies 3.23 eV above the valence-band top and 3.95 eV below the conduction-band bottom.", "Counting from the valence-band top, the study from r²SCAN's energies, in the same gap, has (+2/+1) at 1.14 eV; (+1/0) at 2.07 eV; (0/−1) at 3.45 eV.", "At a charge of +1, it has 4 O at 1.91 to 2.21 Å, where Mg had 4 O at 1.94 Å, and lies 0.5 Å off the site. At a charge of +2, with one unpaired electron and 73% of the atoms' spin on one O and one Au, it has 5 O at 1.90 to 2.31 Å, where Mg had 4 O at 1.94 Å, and lies 0.5 Å off the site, and one O atom has moved 0.8 Å towards the defect's site. At a charge of 0, with one unpaired electron and 57% of the atoms' spin on one Au, it has 4 O at 1.98 to 2.22 Å, where Mg had 4 O at 1.94 Å, and lies 0.3 Å off the site. At a charge of −1, it has 4 O at 2.15 Å, where Mg had 4 O at 1.94 Å.", "At a charge of +3 it can rearrange, but the best such structure that was found misses being stable by 0.26 eV where it comes nearest: it has 6 O at 1.91 to 2.11 Å, where Mg had 4 O at 1.94 Å, and lies 0.6 Å off the site, and 2 O atoms have moved 0.8 Å towards the defect's site.", "The defect's own relaxation in HSE06 gained 0.09 eV at +3, 0.05 eV at +2, 0.03 eV at +1, 0.01 eV at 0, 0.01 eV at −1, 0.01 eV at −2 and 0.01 eV at −3.", "At a charge of 0 the defect can capture an electron from the conduction-band bottom, which frees 3.95 eV. The atoms then move, by 4.5 amu^½ Å in mass-weighted distance, and give 1.10 eV to phonons, so the emission peaks at 2.85 eV. Of that relaxation, 0.45 eV is the correction for the cell's size, mostly for the ions' polarisation beyond it. The motion and its forces are only those within the cell. By the forces that set off that motion, the phonons' mean energy is 82 meV. That makes the band 0.71 eV wide at half its height in the cold, and 0.74 eV at 300 K. The two states' parabolas cross 1.9 eV up, which is the classical barrier to capture without light. Any error in HSE06's gap passes into these energies. Stiff modes rule the phonons' mean energy, and far softer ones the atoms' motion, so that Huang–Rhys factor can't be trusted. This isn't the light of a transition within Au's own d or f shells, which wasn't calculated. This hybrid's light, as it's calculated here, wasn't checked against measurement.", "Where Au has a partly filled d or f shell, its levels are less sure, since its starting structures and spins come from semilocal functionals, and a hybrid too can misplace such a shell.", "HSE06 often makes so wide a gap too narrow, by a few tenths of an eV or, in the widest, by over 2 eV, so levels may lie further from one edge or both than is given, and one just inside the true gap may be missed.", "The search can miss holes that are trapped on separate anions, and the hybrid was given a further start for them only where its notes say so, on one choice of atoms. So a state with several holes may lie lower than any here, by some tenths of an eV or more, which would move or add levels on the valence band's side."], "on DD-RSH-CAM": ["Our DFT code then relaxed the perfect cell and nine of the defect's structures in DD-RSH-CAM, on the same lattice. The perfect cell's atoms moved by up to 0.01 Å, which gained 0.05 eV, and the defect's structures were given the same moves beforehand. The valence-band top and the gap of 9.24 eV are DD-RSH-CAM's by our DFT code for the crystal's own cell, whose atoms were relaxed likewise, but on a k-mesh and with its symmetry kept. That narrowed the gap by 0.02 eV. DD-RSH-CAM's share of exact exchange falls from 100% at short range to 34% at long range, which is the inverse of the crystal's electronic permittivity, and is half way between at 0.3 Å.", "At each structure's end our DFT code searched for a lower electronic state, with the net spin free. The atoms were held in that search, so it can miss a state that is lower only once they have moved. For the states that count it found none more than 0.03 eV lower.", "At a charge of +1 the defect was also relaxed from the structure and spin that it has in HSE06, which gave no clearly lower state that it holds tightly.", "With r²SCAN, VASP also relaxed the states that are stable or nearly so in a larger supercell, of 182 atoms whose images lie 12.8 Å apart, and corrected them likewise. That changed their energies by +0.25 eV at +3, +0.17 eV at +2, +0.04 eV at +1, −0.02 eV at 0 and −0.07 eV at −1. DD-RSH-CAM wasn't run in that cell, and its energies at those charges are given the same changes. A still larger cell might move a level by up to as much again, either way. Any other charge takes the change of the nearest one that was repeated.", "As the Fermi level rises through the gap, the defect's charge goes from +3 to +2, then +1, then 0, then −1. (+3/+2) lies 0.52 eV above the valence-band top and 8.72 eV below the conduction-band bottom. (+2/+1) lies 2.41 eV above the valence-band top and 6.82 eV below the conduction-band bottom. (+1/0) lies 2.94 eV above the valence-band top and 6.29 eV below the conduction-band bottom. (0/−1) lies 4.43 eV above the valence-band top and 4.80 eV below the conduction-band bottom.", "Counting from the valence-band top, the study from r²SCAN's energies, in HSE06's gap of 7.2 eV, has (+2/+1) at 1.14 eV; (+1/0) at 2.07 eV; (0/−1) at 3.45 eV. That puts (+2/+1) 6.04 eV, (+1/0) 5.11 eV and (0/−1) 3.73 eV below HSE06's conduction-band bottom.", "At a charge of +1, with two unpaired electrons and 46% of the atoms' spin on one Au, it has 4 O at 2.01 to 2.06 Å, where Mg had 4 O at 1.95 Å. At a charge of +2, with one unpaired electron and 72% of the atoms' spin on one O, it has 4 O at 1.89 to 2.05 Å, where Mg had 4 O at 1.95 Å (of which 1 O is now 2.50 Å away), and lies 0.6 Å off the site, and one O atom has moved 0.8 Å towards the defect's site. At a charge of 0, with one unpaired electron and 63% of the atoms' spin on one Au, it has 4 O at 1.99 to 2.21 Å, where Mg had 4 O at 1.95 Å, and lies 0.3 Å off the site. At a charge of +3, it has 6 O at 1.90 to 2.06 Å, where Mg had 4 O at 1.95 Å, and lies 0.6 Å off the site, and 2 O atoms have moved 0.8 Å towards the defect's site. At a charge of −1, it has 4 O at 2.16 Å, where Mg had 4 O at 1.95 Å.", "The defect's own relaxation in DD-RSH-CAM gained 0.28 eV at +3, 0.26 eV at +2, 0.05 eV at +1, 0.04 eV at 0, 0.02 eV at −1, 0.02 eV at −2 and 0.03 eV at −3.", "At a charge of 0 the defect can capture an electron from the conduction-band bottom, which frees 4.80 eV. The atoms then move, by 4.1 amu^½ Å in mass-weighted distance, and give 1.24 eV to phonons, so the emission peaks at 3.56 eV. Of that relaxation, 0.47 eV is the correction for the cell's size, mostly for the ions' polarisation beyond it. The motion and its forces are only those within the cell. By the forces that set off that motion, the phonons' mean energy is 83 meV. That makes the band 0.76 eV wide at half its height in the cold, and 0.79 eV at 300 K. The two states' parabolas cross 2.6 eV up, which is the classical barrier to capture without light. Any error in DD-RSH-CAM's gap passes into these energies. Stiff modes rule the phonons' mean energy, and far softer ones the atoms' motion, so that Huang–Rhys factor can't be trusted. This isn't the light of a transition within Au's own d or f shells, which wasn't calculated. This hybrid's light, as it's calculated here, wasn't checked against measurement.", "Where Au has a partly filled d or f shell, its levels are less sure, since its starting structures and spins come from semilocal functionals, and a hybrid too can misplace such a shell.", "In the study in r²SCAN, the last hole at a charge of +3 is bound hardly more deeply, if at all, than one that traps itself in the perfect crystal, which gains 0.67 eV with its self-interaction avoided. So it may belong or pass to the host, and that charge may not be stable. In our tests on oxides of Zn, Cd or main-group metals, DD-RSH-CAM's gap was usually wider than the measured one, in nine of them by 0.7 eV on average. So this gap may be too wide, and levels may lie nearer one edge or both than is given.", "The search can miss holes that are trapped on separate anions, and the hybrid was given a further start for them only where its notes say so, on one choice of atoms. So a state with several holes may lie lower than any here, by some tenths of an eV or more, which would move or add levels on the valence band's side.", "No charge more positive than +3 was calculated, though it may reach one, so a level may be missing, and the formation energy too high."]}, "run_times": ["HSE06 single point, with a search for lower states, in our DFT code, 2 runs (84 atoms): 163 to 170 s each on 8 vCPUs (AMD EPYC, Intel Xeon).", "HSE06 relaxation, with a search for lower states, in our DFT code, 10 runs (84 atoms): 75 to 1,086 s each on 8 vCPUs (AMD EPYC, Intel Xeon).", "HSE06 band edges of the host in our DFT code (14 atoms): 12 s on 16 vCPUs (AMD EPYC).", "HSE06 relaxation of the host's own cell in our DFT code (14 atoms): 20 s on 8 vCPUs (AMD EPYC).", "HSE06 band edges of the host in our DFT code (14 atoms): 80 s on 8 vCPUs (Intel Xeon).", "DD-RSH-CAM single point, with a search for lower states, in our DFT code, 2 runs (84 atoms): 166 to 335 s each on 8 vCPUs (AMD EPYC).", "DD-RSH-CAM relaxation, with a search for lower states, in our DFT code, 10 runs (84 atoms): 305 to 1,889 s each on 8 vCPUs (AMD EPYC, Intel Xeon).", "DD-RSH-CAM band edges of the host in our DFT code (14 atoms): 18 s on 16 vCPUs (AMD EPYC).", "DD-RSH-CAM relaxation of the host's own cell in our DFT code (14 atoms): 108 s on 8 vCPUs (Intel Xeon).", "DD-RSH-CAM band edges of the host in our DFT code (14 atoms): 52 s on 8 vCPUs (AMD EPYC).", "HSE06 single point of a reference in our DFT code, 2 runs (1 to 2 atoms): 15 to 24 s each on 8 vCPUs (AMD EPYC).", "r²SCAN single point, with a search for lower states, in our DFT code, 5 runs (84 atoms): 34 to 180 s each on 8 vCPUs (AMD EPYC, Intel Xeon).", "r²SCAN single point of a reference in our DFT code, 2 runs (1 to 2 atoms): 4 to 7 s each on 8 vCPUs (AMD EPYC, Intel Xeon).", "G₀W₀ of the host in our DFT code (14 atoms): 7 s on 16 vCPUs (AMD EPYC).", "G₀W₀ of a doped supercell in our DFT code, 2 runs (84 atoms): 44 to 95 s each on 16 vCPUs (AMD EPYC)."]}